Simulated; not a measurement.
{"fragment": "CH2NH", "formula": "CH3N", "face": "C54-TiSi₂(131)", "about": "Part of a network of reactions for the thermal atomic layer deposition of TiSi2 on itself. The slab was cut from the crystal at rev-vdW-DF2's lattice (a = 4.805, b = 8.267, c = 8.541 Å), and is 7.5 Å thick, with its lowest 50% of atoms held and Si and Ti outermost. In rev-vdW-DF2 its surface energy is 10% above that of the lowest face that was tried, (111), at chemical potentials midway between those of the film's equilibria with its two neighbouring solids. In rev-vdW-DF2's tests of this slab with Cl, CO and an adatom, a finer k-mesh than the energies' moved an energy of adsorption by up to 0.01 eV (0.8%), a wider cell (where the site was the same) by 0.008 eV (0.5%), and more held layers by 0.01 eV (0.7%), where the percentages are of those energies' mean size. By rev-vdW-DF2's static energies this ending would take up more Si even at the film's Si-poor limit, so a lone fragment here binds to a face that would probably be partly covered. The film is taken to be this form of the crystal, though it may grow in another, or be amorphous.", "method": "Plane-wave PAW DFT. rev-vdW-DF2 made the structures and vibrations, from starts that learned potentials proposed, and r²SCAN+rVV10, optB88-vdW and RPBE are single points on those structures. optB88-vdW is close kin to rev-vdW-DF2, so their agreement shows little, and RPBE has no dispersion, so it binds large fragments too weakly. A star marks what is adsorbed. Each fragment is alone in its cell on a clean face, where a film that grows is crowded and rough. Energies are electronic, with no zero-point energy unless they say so. The slab is Ti24Si48, with its lowest 36 atoms held, in a cell of 1.11 nm² by 22.5 Å, with a dipole correction. Its k-mesh is 2×2 shifted for structures and 3×3 shifted for energies, which are extrapolated from a Gaussian smearing of 0.2 eV. Each energy had a search for lower electronic states. rev-vdW-DF2's also tested for a magnet, and the other methods have spin only where it found one. Free molecules and solids were relaxed in rev-vdW-DF2 too, in cells and meshes of their own, and each method has one cutoff for them and the slab. Atoms count as bonded within 1.22 times the sum of their covalent radii plus 0.1 Å, and hollows of different stacking aren't told apart. Wavenumbers are with the slab held still, so by the reduced mass the stretch of a bond to one of its atoms is too low, by up to about half where that atom is much the lighter.", "search": "The learned potential PET-MAD relaxed 40 starts, which were made by docking it at random sites. It then tried 16 changes to the lowest. Another learned potential relaxed 96 more starts. DFT relaxed 4 of the proposed structures.", "known_errors": ["Against 9 binding energies of H, O and small molecules on Ru, Rh and Ir, derived from measurements, the mean absolute error was 0.33 eV (29% of the mean size) in rev-vdW-DF2, 0.49 (43%) in r²SCAN+rVV10, 0.33 (29%) in optB88-vdW and 0.29 (25%) in RPBE. In rev-vdW-DF2, all of them were too strong. RPBE's error is mostly that of NH₃ and two alkanes, which it binds too weakly or not at all. In rev-vdW-DF2, 7 differences between them of over 0.2 eV (0.61 on average) were 25% off, and 100% had the right sign. So rev-vdW-DF2 missed our pass mark (0.2 eV and 25%, with differences under 50% off and 85% right in sign). Trends between faces are barely tested. No measured case had a halogen, a precursor or a large ligand, or was on Mo or a compound.", "A random 75 early fragments were searched again, about three times as hard and from another seed. In rev-vdW-DF2 that found a state over 0.1 eV lower (3% of a mean formation energy) in 6 of them, by at most 0.8 eV. The larger ones among them had had about 50 to 65 starts on PET-MAD, where later ones have 112."], "adsorption_energy_eV": {"reaction": "CH2NH(g) → CH2NH*", "rev-vdW-DF2": -2.26, "r²SCAN+rVV10": -2.44, "optB88-vdW": -2.23, "RPBE": -1.48, "range": "0.96 eV, 46% of their mean size (0.21 eV without RPBE)", "signs": "agree"}, "formation_energy_eV": {"reaction": "CH4(g) + NH3(g) → CH2NH* + 2 H2(g)", "rev-vdW-DF2": 0.15, "r²SCAN+rVV10": 0.24, "optB88-vdW": 0.11, "RPBE": 0.98, "range": "0.87 eV, 235% of their mean size (0.13 eV without RPBE)", "signs": "agree"}, "desorption": {"about": "Whole, by detailed balance with an ideal gas, assuming that every collision sticks with no barrier, on 15 sites a nm². It may react sooner. The adsorbate's atoms vibrate harmonically on a rigid slab, with imaginary modes and those under 50 cm⁻¹ raised to that, which understates the entropy of what is loosely bound.", "°C": [200, 300, 400], "rev-vdW-DF2_zero_point_change_on_adsorbing_eV": 0.09, "free_energy_of_adsorption_at_10_Pa_eV": {"rev-vdW-DF2": [-0.87, -0.6, -0.32], "r²SCAN+rVV10": [-1.06, -0.78, -0.51], "optB88-vdW": [-0.85, -0.57, -0.3], "RPBE": [-0.09, 0.18, 0.46]}, "log10_rate_constant_per_s": {"rev-vdW-DF2": [-5.1, -1.1, 1.7], "r²SCAN+rVV10": [-7.1, -2.8, 0.3], "optB88-vdW": [-4.9, -0.9, 1.9], "RPBE": [3.2, 5.7, 7.5], "range": [10.3, 8.5, 7.2], "range_without_RPBE": [2.2, 1.9, 1.6]}}, "in_rev-vdW-DF2": {"bonded": "C to 1 Si; N to 1 Si and 1 Ti", "bonds_to_the_slab_Å": {"C1–Si(s)": [1.95], "N4–Si(s)": [1.84], "N4–Ti(s)": [2.21]}, "own_bonds_Å": {"C1–H2": 1.11, "C1–H3": 1.1, "C1–N4": 1.48, "N4–H5": 1.03}, "bader_charge_e": -1.36, "bader_charges_e": {"C1": -0.29, "H2": 0.0, "H3": 0.01, "N4": -1.43, "H5": 0.35}, "work_function_eV": {"clean": 4.38, "with_it": 3.98}, "d_band_centre_of_the_bonded_atoms_when_clean_eV": 1.23, "largest_move_of_a_slab_atom_Å": 0.24, "wavenumbers_cm-1": "185 286 337 481 541 708 733 985 1081 1154 1254 1411 2886 2954 3343", "poses_and_their_eV_above_it_on_the_structures_mesh": [["C to 1 Si; N to 1 Si and 1 Ti", 0.0], ["C to 1 Si and 1 Ti; N to 2 Ti", 0.1], ["C to 1 Si; N to 1 Si and 1 Ti", 0.12], ["C to 1 Si; N to 1 Ti", 0.3]], "structure_Å": "C1 0.00 0.00 1.71; H2 -0.56 -0.76 2.30; H3 0.84 0.38 2.32; N4 -0.86 1.12 1.27; H5 -1.15 1.75 2.03; Si(s) 0.68 -0.71 0.03; Ti(s) 0.03 1.96 -0.57; Si(s) -2.17 0.67 0.06"}, "run_times": ["a search for a fragment's poses with the learned potential PET-MAD (77 atoms): 162 s on 16 vCPUs (AMD EPYC).", "relaxations with a learned potential, and not DFT (77 atoms): 14 s on one shared H100.", "rev-vdW-DF2 relaxation of a slab, 5 runs (72 to 77 atoms): 31 to 91 s each on 16 vCPUs (AMD EPYC, Intel Xeon).", "rev-vdW-DF2 single point on a slab, with a search for lower electronic states, 3 runs (72 to 77 atoms): 17 to 373 s each on 16 vCPUs (AMD EPYC, Intel Xeon).", "r²SCAN+rVV10 single point on a slab, with a search for lower electronic states, 2 runs (72 to 77 atoms): 97 to 364 s each on 16 vCPUs (AMD EPYC, Intel Xeon).", "optB88-vdW single point on a slab, with a search for lower electronic states, 2 runs (72 to 77 atoms): 41 to 93 s each on 16 vCPUs (AMD EPYC, Intel Xeon).", "RPBE single point on a slab, with a search for lower electronic states, 2 runs (72 to 77 atoms): 27 to 38 s each on 16 vCPUs (AMD EPYC, Intel Xeon).", "rev-vdW-DF2 force constants of an adsorbate by finite differences in the DFT code (77 atoms): 593 s on 16 vCPUs (Intel Xeon)."]}